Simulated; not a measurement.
{"formula": "Fr2KInF6", "space_group": "Fm-3m", "property": "refractive index and optical absorption", "method": {"name": "r²SCAN with spin–orbit coupling, by independent particles, with the shift that would give HSE06's gap without the coupling, and without excitons, local fields or phonons", "program": "dft", "known_error": "In our tests it missed 15 measured gaps of compounds of Tl, Pb or Bi by 0.4 eV on average, mostly too low, and eight refractive indices were 4% too high."}, "notes": ["Each transition is smeared by 0.1 eV, which limits how well an onset is placed.", "The onsets rest on HSE06's gap, which is too narrow in such halides, and leave out excitons, which lower a real edge and so take back part of that error. In our tests on five, that gap lay from 1.5 eV under the measured edge of absorption to 0.3 above it.", "The remaining notes are on the crystal's structure and ground state.", "Nearly all the compounds of Fr from which the hull is built are copies of like elements' compounds, so a missing competing phase is likelier than usual.", "The gap of a halide in r²SCAN is typically 25 to 35% too narrow, by our tests.", "With spin–orbit coupling a gap in r²SCAN is usually too narrow, so it needn't be nearer the real one than the gap without."], "structure": {"cell": {"a": 9.341}, "sites": [["Fr", "8c", 0.25, 0.25, 0.25], ["K", "4a", 0, 0, 0], ["In", "4b", 0.5, 0.5, 0.5], ["F", "24e", 0.2766, 0, 0]], "relaxed_in": "r²SCAN", "starting_structure": "a guess, made by putting other elements into another crystal's structure, with its cell estimated from like compounds, by learned potentials and a fit to DFT's volumes"}, "values": {"refractive_index_at_long_wavelengths": 1.53, "electronic_permittivity": 2.33, "refractive_index_at_589_nm": 1.54, "abbe_number": 80, "onset_of_direct_absorption_at_1_per_μm_eV": 7.52, "onset_above_band_gap_eV": 0.11, "onset_of_direct_absorption_at_10_per_μm_eV": 8.19, "direct_absorption_at_589_nm_per_μm": 0, "efficiency_of_an_ideal_solar_cell_0.5_μm_thick_by_direct_absorption_percent": 0.0}, "ground_state": {"method": "r²SCAN", "program": "dft", "energy_above_hull_meV_per_atom": 0, "magnetic_order": "none"}, "notes_on_the_results": {"notes": ["Every transition is moved up by 1.29 eV, which without the coupling would make the least direct gap 7.72 eV, as in HSE06. The coupling narrows r²SCAN's least direct gap by 0.23 eV, to 6.20 eV, which the shift makes 7.49 eV. It narrows r²SCAN's band gap by 0.14 eV, and the same change turns the 7.55 eV in HSE06 into 7.41 eV.", "Up to 14 eV, the mean ε₂, smoothed by 0.1 eV, has peaks of 1.3 at 9.0 eV, 2.6 at 10.6 eV, 2.6 at 11.5 eV and 2.8 at 13.2 eV.", "Without the coupling, by the same functional and shift, absorption would reach 1 per μm at 7.75 eV, which is 0.20 eV above its band gap of 7.55 eV; the index at 589 nm would be 1.53; the Abbe number would be 83.3; a film's efficiency would be 0.0%.", "HSE06's own gap with the coupling is 7.25 eV, where this spectrum takes 7.41."]}, "run_times": {"this_property": ["r²SCAN single point (10 atoms, 4×4×4 k-mesh): 4 s on 4 vCPUs (AMD EPYC).", "HSE06 single point with band energies (10 atoms, 3×3×3 k-mesh, bands at 3 k-points): 6 s on 16 vCPUs (AMD EPYC).", "r²SCAN+SOC single point with band energies (10 atoms, 4×4×4 k-mesh, with a search for the band edges over many further k-points): 22 s on 16 vCPUs (AMD EPYC).", "r²SCAN+SOC single point with independent-particle optics (10 atoms, 5×5×5 k-mesh, 30×30×30 k-mesh for the optics, 86 empty bands): 31 min on 32 vCPUs (Intel Xeon).", "r²SCAN single point with independent-particle optics (10 atoms, 5×5×5 k-mesh, 30×30×30 k-mesh for the optics, 43 empty bands): 2.0 min on 16 vCPUs (AMD EPYC).", "r²SCAN single point with independent-particle optics (10 atoms, 5×5×5 k-mesh, 43 empty bands, k·p interpolation between the k-points): 33 s on 4 vCPUs (AMD EPYC).", "Together these used 17 vCPU-hours."]}}